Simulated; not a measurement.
{"formula": "C18H15BrF3NO", "space_group": "P1", "property": "effective masses", "method": {"name": "r²SCAN+rVV10 without spin–orbit coupling or phonons, as the bare bands' conductivity masses, averaged over each edge's carriers at 300 K", "program": "The DFT code and BoltzTraP2 26.3.1"}, "notes": ["A carrier's mass is the harmonic mean over directions.", "The distance to the next band is the least at one k-point, among the states within 0.1 eV of the edge.", "Values are capped at 50 mₑ. A heavier mass is only rough, and the interpolation's noise can make it far too light.", "Coordinates of k are in the reciprocal axes of the conventional cell.", "The remaining notes are on the crystal's structure and ground state.", "In a crystal of molecules, the gap in r²SCAN+rVV10 was typically 35 to 45% narrower than by G₀W₀ in our tests."], "caution": "Some of these results are doubtful; see the notes after them.", "values": {"electron_mass_mₑ": 2.5, "electron_masses_by_direction_mₑ": {"at 4° from a": 1.1, "at 17° from the normal to the ab plane": 5.1, "at 16° from b": 8.8}, "electron_density_of_states_mass_mₑ": 2.9, "effective_density_of_conduction_states_at_300_K_per_cm3": 1.3e+20, "conduction_bottom_at": "Γ", "distance_to_the_next_conduction_band_eV": 0.05, "hole_mass_mₑ": 5.8, "hole_masses_by_direction_mₑ": {"at 15° from the normal to the bc plane": 2.8, "at 15° from c": 6.1, "normal to the ac plane": "over 50"}, "hole_density_of_states_mass_mₑ": 6.5, "effective_density_of_valence_states_at_300_K_per_cm3": 4.1e+20, "valence_top_at": "zone-boundary point k = (0, 0.5, 0)", "distance_to_the_next_valence_band_eV": 0.49}, "structure": {"cell": {"a": 4.945, "b": 8.098, "c": 10.236, "alpha": 101.13, "beta": 101.77, "gamma": 90.75}, "sites": [["C", "1a", 0, 0, 0], ["C", "1a", 0.0109, 0.6832, 0.7278], ["C", "1a", 0.0191, 0.0409, 0.1403], ["C", "1a", 0.0486, 0.6239, 0.5833], ["C", "1a", 0.0877, 0.9942, 0.7259], ["C", "1a", 0.1769, 0.8503, 0.7936], ["C", "1a", 0.1896, 0.8963, 0.9458], ["C", "1a", 0.2273, 0.9782, 0.2276], ["C", "1a", 0.3966, 0.833, 0.0344], ["C", "1a", 0.4158, 0.8734, 0.1742], ["C", "1a", 0.5112, 0.3666, 0.1356], ["C", "1a", 0.5622, 0.4097, 0.2767], ["C", "1a", 0.6848, 0.436, 0.0675], ["C", "1a", 0.7842, 0.5213, 0.3483], ["C", "1a", 0.8089, 0.1461, 0.5649], ["C", "1a", 0.8651, -0.0034, 0.6283], ["C", "1a", 0.9078, 0.5457, 0.1366], ["C", "1a", 0.9582, 0.5882, 0.2777], ["H", "1a", 0.0407, 0.6, 0.0822], ["H", "1a", 0.091, 0.5875, 0.7856], ["H", "1a", 0.1297, 0.6751, 0.3323], ["H", "1a", 0.2232, 0.1075, 0.7624], ["H", "1a", 0.2428, 0.0116, 0.3367], ["H", "1a", 0.3903, 0.8299, 0.7813], ["H", "1a", 0.3383, 0.2803, 0.0805], ["H", "1a", 0.4267, 0.358, 0.3315], ["H", "1a", 0.5466, 0.7535, -0.0066], ["H", "1a", 0.5808, 0.8247, 0.2412], ["H", "1a", 0.6334, 0.5694, 0.5244], ["H", "1a", 0.7148, 0.8912, 0.5857], ["H", "1a", 0.7922, 0.693, 0.7316], ["H", "1a", 0.8379, 0.0509, 0.9328], ["H", "1a", 0.8712, 0.1221, 0.1811], ["O", "1a", 0.2797, 0.6256, 0.5557], ["N", "1a", 0.8126, 0.5711, 0.49], ["Br", "1a", 0.6125, 0.3825, 0.8737], ["F", "1a", 0.5509, 0.2002, 0.5686], ["F", "1a", 0.8203, 0.1109, 0.4313], ["F", "1a", 0.9878, 0.2783, 0.6241]], "relaxed_in": "r²SCAN+rVV10", "starting_structure": "a measured one from the Crystallography Open Database"}, "ground_state": {"method": "r²SCAN+rVV10", "program": "dft", "energy_above_hull_meV_per_atom": 237, "magnetic_order": "none"}, "notes_on_the_results": {"notes": ["The valence band comes within 0.02 eV of its top at Γ too.", "Holes, whose edge lies at the zone-boundary point k = (0, 0.5, 0): 2.81 mₑ at 15° from the normal to the bc plane, 6.13 at 15° from c and 840 normal to the ac plane, with a harmonic mean of 5.77. Their band comes within 0.02 eV of that edge at Γ, where the gap counts as direct. Their density-of-states mass, with all bands and valleys, is 6.48 mₑ. At the edge's own wavevector, the next band lies 0.60 eV lower. Among the states within 0.1 eV of the edge, that vertical distance falls to about 0.49 eV.", "The remaining notes are on the crystal's structure and ground state.", "Its volume ends 6% smaller than in the measured structure from which it began. The calculation leaves out thermal and zero-point expansion."], "on_the_method": {"known_error": "We have no test on crystals of molecules or on bands as narrow as its holes', whose masses depend strongly on the functional, and whose real carriers often hop as small polarons."}}, "run_times": {"this_property": ["r²SCAN+rVV10 single point with band energies, 5 runs (39 atoms, 30 k-points): from 20 s (bands at 67 k-points) to 72 s (bands at 320 k-points) on 16 vCPUs, summing to 3.5 min.", "BoltzTraP2, band interpolation and Boltzmann transport (39 atoms, 6 bands, 412 irreducible k-points): 8 s on 4 vCPUs (AMD EPYC).", "Together these used 56 vCPU-minutes."]}}